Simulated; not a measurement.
{"formula": "CdRuTeO6", "space_group": "P-31c", "property": "band gap", "method": {"name": "HSE06, without phonons or spin–orbit coupling", "program": "dft", "known_error": "In our one test on a magnet of a 4d or 5d metal HSE06's gap was about 2 eV wider than the measured one, and in 44 magnetic insulators of 3d metals it missed by 0.7 eV on average."}, "notes": ["HSE06's band edges were sought on its k-mesh, at points where the ground state's bands lie at or near their edges, and where its own levels pointed to a narrower gap. So a place that symmetry doesn't fix is usually taken from those bands, and is only rough.", "Spin–orbit coupling, which is left out, may change this gap.", "Coordinates of k are in the reciprocal axes of the conventional cell.", "The remaining notes are on the crystal's structure and ground state.", "The magnetic orders were compared without spin–orbit coupling, which is strong on Ru, and can change which is lowest.", "r²SCAN can choose the wrong magnetic order, or give one to a crystal that really has none."], "caution": "Some of these results are doubtful; see the notes after them.", "structure": {"cell": {"a": 5.208, "c": 9.578}, "sites": [["Cd", "2b", 0, 0, 0], ["Ru", "2c", "1/3", "2/3", 0.25], ["Te", "2d", "2/3", "1/3", 0.25], ["O", "12i", 0.0054, 0.3674, 0.6394]], "relaxed_in": "r²SCAN", "starting_structure": "a calculated one from the Alexandria database"}, "values": {"band_gap_eV": 1.82, "gap_type": "indirect", "valence_top_at": "M", "conduction_bottom_at": "near k = (0.25, 0, 0.5)", "least_direct_gap_eV": 1.88, "least_direct_gap_at": "M", "band_gap_with_spin_orbit_eV": null}, "ground_state": {"method": "r²SCAN", "program": "dft", "energy_above_hull_meV_per_atom": 14, "band_gap_eV": 0.34, "band_gap_with_spin_orbit_eV": 0.34, "magnetic_order": "antiferromagnetic"}, "notes_on_the_results": {"notes": ["HSE06 can hold up moments and open a false gap in a compound of a 4d or 5d metal that is really a metal, as many ruthenates and molybdates are.", "HSE06 with spin–orbit coupling isn't set up here for magnets. The change that the coupling makes in r²SCAN would leave a gap of 1.82 eV, but what it does to this partly filled shell there needn't hold in HSE06.", "The remaining notes are on the crystal's structure and ground state.", "A distortion to a lower symmetry strains the crystal by up to 1.1% and shifts atoms by up to 0.04 Å, which is averaged out in the structure that is given."]}, "run_times": {"this_property": ["HSE06 single point with band energies (18 atoms, 32 k-points, bands at 5 k-points, spin-polarised): 2.6 min on 16 vCPUs (Intel Xeon)."]}}